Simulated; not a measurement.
{"formula": "KEu(SO4)2", "space_group": "P-1", "property": "Mössbauer parameters", "of": {"nucleus": "151Eu"}, "method": {"name": "r²SCAN", "program": "dft", "known_error": "In our tests its isomer shifts missed 26 measured ones by 1.3 mm/s on average, of a range of 14."}, "notes": ["The parameters are for atoms at rest. Velocities are for the γ ray of 21.54 keV. The coupling is eQVzz, for the ground level's tabulated quadrupole moment Q of +903 mb (Stone, IAEA, INDC(NDS)-0833, 2021).", "The isomer shift is against EuF₃, from the density at the nucleus by a straight line that is fitted to the measured shifts of 26 sites. It spreads the shifts of Eu(II) about half as widely again as they are measured. For Eu(III) it has held only in oxides and a fluoride. Beside Cl and Br, r²SCAN left that ion partly divalent, and its shift 4 mm/s too low. We haven't compared this nucleus's calculated couplings with measured ones.", "Spin–orbit coupling is left out, which can move the gradients at and beside Eu. In our tests it moved some heavy elements' by next to nothing, and Bi's in Bi₂Se₃ by over half.", "The gradients are those of the magnetic state, whose order, uneven filling of the orbitals or slight distortion can give a site a gradient or an asymmetry that the structure's symmetry forbids.", "The remaining notes are on the crystal's structure and ground state.", "r²SCAN puts Eu's filled 4f levels too high, which narrows the gap of a compound of divalent Eu or closes it, and its volume can be 5% too small. It also binds trivalent Eu too weakly, by about 0.6 eV for each Eu atom beyond its usual error, in our test against measurement.", "Beside the open 4f shell of trivalent Ce, Eu or Yb, the gap in r²SCAN usually opens at the 4f levels, and was 4 to 8 times too narrow in our tests on five oxides.", "r²SCAN can choose the wrong magnetic order, or give one to a crystal that really has none."], "caution": "The crystal's structure or ground state is in some doubt; see the notes after the results.", "structure": {"cell": {"a": 5.477, "b": 6.883, "c": 8.833, "alpha": 97.54, "beta": 93.21, "gamma": 89.12}, "sites": [["K", "2i", 0.2539, 0.3332, 0.2995], ["Eu", "2i", 0.2077, 0.196, 0.7751], ["S", "2i", 0.2573, 0.8176, 0.4379], ["S", "2i", 0.2609, 0.7233, 0.947], ["O", "2i", 0.0462, 0.6821, 0.432], ["O", "2i", 0.1077, 0.6787, 0.0703], ["O", "2i", 0.1807, 0.9618, 0.3335], ["O", "2i", 0.1705, 0.9044, 0.8905], ["O", "2i", 0.2477, 0.5609, 0.8197], ["O", "2i", 0.3145, 0.9116, 0.5942], ["O", "2i", 0.4747, 0.7042, 0.3823], ["O", "2i", 0.4816, 0.2514, 0.9933]], "relaxed_in": "r²SCAN", "starting_structure": "a guess, made by putting other elements into another crystal's structure, and relaxing or resizing it with learned potentials"}, "values": {"sites": {"Eu": {"isomer_shift_mm_per_s": 0.0, "quadrupole_coupling_mm_per_s": null}}}, "ground_state": {"method": "r²SCAN", "program": "dft", "energy_above_hull_meV_per_atom": 0, "magnetic_order": "ferromagnetic", "kind_of_order_is_decided_in_this_method": false}, "notes_on_the_results": {"notes": ["At Eu the calculation gives a quadrupole coupling eQVzz of +6.90 mm/s, from Vzz = +5.49 at 48° to its shortest bond (to O) and η = 0.34, with Vzz in 10²¹ V/m².", "No quadrupole coupling is given as a value, since the f shell isn't half full, and this calculation can't be relied on for which of its orbitals are filled.", "No hyperfine field is given, since in our tests at Eu and Gd its contact part was 3 to 8 times the whole measured field.", "The remaining notes are on the crystal's structure and ground state.", "Its Eu has a moment of about 6 μB, which marks it as trivalent, or nearly so. The real trivalent ion has no moment in its ground state, since its orbital moment, which is left out here, cancels its spin. r²SCAN also puts its one empty majority-spin 4f level at or just above the Fermi level, which closes any real gap or makes it far too narrow.", "The magnetic order is undecided, since the lowest states are too close to rank with confidence."]}, "run_times": {"this_property": ["r²SCAN single point with electric field gradients (24 atoms, 140 k-points, spin-polarised): 1.7 min on 16 vCPUs (Intel Xeon)."]}}